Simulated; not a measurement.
{"formula": "RbHgInCl4", "space_group": "P2_1/m", "property": "Bader charges", "method": {"name": "r²SCAN+rVV10, with Bader's analysis of the density", "program": "our DFT code", "known_error": "In our tests on over 100 crystals, our DFT code's and VASP's mean charges of an element differed by 0.01 e in the median, and by about 0.3 e at most, in perchlorates, where our DFT code's match a calculation with all the electrons."}, "notes": ["Sites are numbered by element in the order of the structure's list, and are given only where an element's atoms differ by 0.05 e or more.", "A Bader charge is not an oxidation state: in a salt it's usually smaller, and in an alloy it also counts how the atoms share the space.", "Our own script averages the atoms' charges, and gives any maximum of the density on a bond between two like atoms of a non-metal or metalloid to those atoms.", "The values leave out spin–orbit coupling.", "The remaining notes are on the crystal's structure and ground state.", "The gap of a halide in r²SCAN+rVV10 is typically 25 to 35% too narrow, by our tests."], "caution": "The crystal's structure or ground state is in some doubt; see the notes after the results.", "values": {"mean_charges_e": {"Rb": 0.88, "Hg": 0.02, "In": 1.65, "Cl": -0.64}, "charges_of_unlike_sites_e": {"Cl1": -0.61, "Cl2": -0.68, "Cl3": -0.63}, "mean_basin_volumes_Å3": {"Rb": 29.2, "Hg": 39.4, "In": 16.9, "Cl": 33.5}}, "structure": {"cell": {"a": 8.383, "b": 7.133, "c": 7.651, "beta": 105.01}, "sites": [["Rb", "2e", 0.2182, 0.25, 0.4014], ["Hg", "2e", 0.1956, 0.25, 0.9019], ["In", "2e", 0.6724, 0.25, 0.246], ["Cl", "2e", 0.8548, 0.25, 0.0574], ["Cl", "2e", 0.8635, 0.25, 0.5434], ["Cl", "4f", 0.503, 0.0107, 0.749]], "relaxed_in": "r²SCAN+rVV10", "starting_structure": "a calculated one from the Alexandria database"}, "ground_state": {"method": "r²SCAN+rVV10", "program": "our DFT code", "energy_above_hull_meV_per_atom": 122, "magnetic_order": "none"}, "notes_on_the_results": {"notes": ["The remaining notes are on the crystal's structure and ground state.", "The crystal's relaxation moved far from the starting structure.", "The crystal's strongest bonds, judged by their lengths, formed layers before its relaxation, and now form a three-dimensional network."]}, "run_times": {"this_property": ["Our DFT code, r²SCAN+rVV10 single point with Bader charges (14 atoms, 90 k-points): 15 s on 16 vCPUs (Intel Xeon)."]}}